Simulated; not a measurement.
{"formula": "ScMg0.5Al0.5", "space_group": "Pm-3m", "property": "random alloy", "of": {"alloy": "ScMg1-xAlx", "x": 0.5}, "method": {"name": "r²SCAN on a special quasirandom cell of 60 atoms, at 0 K and without the entropy of mixing", "program": "The DFT code, and icet 4.0 for the arrangement", "known_error": "We have no test on such alloys, and in our tests on eight alloys of two metals, the mixing energy missed the measured or fitted one by 17 meV per atom on average, and by 48 in Cu–Au."}, "notes": ["The cell's spins were started in the antiferromagnetic order that was found for ScMg. No other start was tried, so a lower state may exist, and a real alloy's spins may be disordered. The mixing energy is taken from each end member's own lowest state, which for ScAl has no moments.", "The distances are means over each shared site's 8 nearest atoms.", "The formation energy is relative to hcp Sc (ferromagnetic in r²SCAN, unlike the real metal; the moments lower that metal by about 40 meV per Sc atom), hcp Mg and fcc Al."], "structure": {"cell": {"a": 3.476}, "sites": [["Sc", "1a", 0, 0, 0], [{"Mg": 0.5, "Al": 0.5}, "1b", 0.5, 0.5, 0.5]], "relaxed_in": "r²SCAN", "starting_structure": "one between the relaxed ScMg and ScAl, both begun in the structure of ScMg, which is a calculated one from the Materials Project"}, "values": {"mixing_energy_meV_per_atom": -23.7, "interaction_parameter_eV_per_shared_site": -0.189, "formation_energy_eV_per_atom": -0.28, "net_spin_moment_μB_per_atom": 0.0, "density_g_per_cm3": 2.79, "volume_Å3_per_atom": 21.0, "volume_above_vegards_law_percent": -0.7, "mean_nearest_neighbour_distances_Å": {"Sc–Mg": 3.04, "Sc–Al": 2.98}}, "ground_state": {"method": "r²SCAN", "program": "dft", "energy_above_hull_meV_per_atom": 20}, "notes_on_the_results": {"notes": ["Among measured and predicted phases the hull is of Sc2MgAl (Fm-3m), and lies 44 meV per atom below the end members in this structure, from which the mixing energy is taken.", "The mixing energy takes the end members on the cell's own k-points, and would be −23.5 meV per atom with them on their usual meshes. In our tests on small cells of metals, the k-points left errors of up to 4 meV per atom in the mixing energy.", "The structure is the supercell's average, in ScMg's symmetry, and the atoms lie up to 0.17 Å from its sites. A learned potential took the relaxation's first steps, and DFT finished it.", "The crystal lies 20 meV per atom above another structure of this formula, one from the Materials Project in space group Fm-3m. That structure has a formation energy of −0.300 eV per atom and 20.8 Å³ per atom, and is listed with 4 atoms in its primitive cell. On its own mesh of k-points, that structure's gap is zero in r²SCAN."]}, "run_times": {"this_property": ["r²SCAN single point, 7 runs: from 2 s (2 atoms, 1,458 k-points, light settings) to 12 s (2 atoms, 1,458 k-points, spin-polarised, light settings) on 4 vCPUs (AMD EPYC), summing to 46 s.", "r²SCAN relaxation, 2 runs (2 atoms): 3 s (2,048 k-points, 4 steps) and 9 s (5,488 k-points, 3 steps) on 4 vCPUs.", "r²SCAN relaxation, 2 runs: 5 s (2 atoms, 4,394 k-points, 4 steps) and 18 s (4 atoms, 2,744 k-points, spin-polarised, 5 steps) on 16 vCPUs (Intel Xeon).", "r²SCAN single point with band energies (4 atoms, 2,744 k-points, bands at 234 k-points, spin-polarised): 84 s on 4 vCPUs (AMD EPYC 7R43).", "The learned potential PET-MAD, first guess at the structure, which DFT may not use (2 atoms): 17 s on 4 vCPUs (AMD EPYC).", "r²SCAN single point, 9 runs: from 4 s (2 atoms, 2,048 k-points, spin-polarised, light settings) to 20 s (2 atoms, 2,880 k-points) on 4 vCPUs, summing to 87 s.", "r²SCAN single point, 2 runs (spin-polarised): 32 s (4 atoms, 1,440 k-points) and 18 min (60 atoms, 96 k-points) on 16 vCPUs.", "r²SCAN relaxation, 3 runs (2 atoms, 4 steps): from 6 s (2,916 k-points, spin-polarised) to 16 s (5,488 k-points) on 4 vCPUs (Intel Xeon), summing to 33 s.", "r²SCAN relaxation, 2 runs (60 atoms, 36 k-points, spin-polarised, 4 steps): 7.0 to 9.7 min each on 16 vCPUs (AMD EPYC).", "r²SCAN single point with band energies (2 atoms, 1,024 k-points, bands at 190 k-points): 6 s on 4 vCPUs (Intel Xeon).", "The learned potential PET-OMat, relaxations of the shaken end members, with the choice of their supercell (60 atoms): 20 s on 4 vCPUs (AMD EPYC).", "icet and the learned potential PET-OMat, search for a special quasirandom structure, and its relaxation to start DFT from (60 atoms): 22 s on 4 vCPUs (AMD EPYC).", "Together these used 9.9 vCPU-hours.", "Its runs, timed or not, include those on its pure end members."]}}